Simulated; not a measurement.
{"material": "Sn on GaP(001)", "family": "semiconductors under one contact", "design": {"semiconductor": "GaP", "face": "(001)", "contact": "Sn"}, "name": "Sn on GaP(001)", "semiconductor": "GaP", "semiconductor_face": "(001)", "contact": "Sn", "contact_structure": "white tin", "contact_space_group": "I4_1/amd", "spin": "none, so any magnetic order is left out", "terminating_element": null, "segregated_element": null, "method": "Periodic cells of alternating semiconductor and contact, each with two interfaces and its own orientation of the contact, which takes the strain. The learned potential PET-MAD chose each cell's endings and arrangement. Our DFT code then relaxed all but the semiconductor's middle in r²SCAN (PAW, 480 eV). A barrier joins r²SCAN's Fermi level to the bulk's HSE06 band edges through the electrostatic potential in that middle, with spin–orbit coupling in the valence edge. It and the interface energy are means of the cell's two interfaces. The interface energy is against the bulk semiconductor and the strained contact, whose strain energy is the learned potential's, at the chemical potentials given, which are in the middle of any range that is left free, and against the pure element for any added atoms. That with no reservoir has each cell at the potentials that favour it least, of those that the two crystals allow. A relaxation has settled once its forces are under 0.12 eV/Å and the next step promises under 0.03 eV, or once they are under 0.35 eV/Å and two steps have gained under 0.03 eV.", "check_against_measurements": {"summary": "The calculated electron barriers were compared with 84 published values, for cleanly laid metals and a few silicides on 16 semiconductors, and their difference between two semiconductors under one contact was 0.42 eV off (root mean square), or 0.38 eV without two partly finished cases. Diamond, SiC, GaN and ZnO were then set aside, as their barriers had been 0.6 to 1.2 eV off in separate checks of changing the contact, and on the other eleven it was 0.30 eV off, against 0.58 eV for predicting none, with barriers that were 0.16 eV too low on average, and nearly 0.4 eV on ZnS, ZnTe and CdTe. The difference between two contacts on one III–V crystal was worse than predicting none, and so was that between two nitrides or other such compounds on Si or Ge. On Ge, counting a later comparison, six of the seven contacts that were calculated under 0.35 eV measure 0.49 to 0.60. The ordered alloys, InAs, GaSb, AlSb, AlP, BP, BAs, BeTe, CdSe, the polar faces of CdS, compound contacts on any of these but Si and Ge, hole barriers, interface energies and the effect of changing the face are unchecked.", "properties": {"electron barrier": {"bar": "missed, with an error in a change of 0.42 eV, against a bar of 0.40 and 1.50 for predicting no change, once two partly finished cases are counted", "least_change_taken_as_resolved": "0.45 eV"}}, "failed": {"a barrier's change between two contacts on one III–V crystal": "an error in a change of 0.22 eV, against a bar of 0.40 and 0.17 for predicting no change", "a barrier's change between two nitrides or other such compounds on Si or Ge": "an error in a change of 0.36 eV, against a bar of 0.40 and 0.26 for predicting no change"}}, "notes": ["every interface is clean and at 0 K; the search lets the outer 3 to 4 Å of each crystal mix, which for a reactive metal can take up most or all of the contact, as that may be only 11 Å thick", "the search is short and can miss the lowest arrangement, and the barriers have no image lowering or band bending", "the k-mesh is shifted to leave out the zone's centre, so states at a band's very edge aren't sampled; a negative barrier means that the Fermi level lies in the band, and its size is rough", "VASP supplied the band edges' small steps from the k-mesh to the true extrema, and the spin–orbit shift"], "caution": "Some of these results are doubtful; see the notes after them.", "electron_barrier_eV": 0.95, "hole_barrier_eV": 1.28, "hse06_band_gap_eV": 2.23, "interface_energy_J_per_m2": 0.54, "interface_energy_with_no_reservoir_J_per_m2": 0.82, "values_are": "means over the cells", "cells_without_a_result": 0, "barrier_standard_error_eV": 0.11, "barrier_standard_error_is": "from the difference between a cell's two interfaces", "chemical_potentials_against_the_elements_eV": {"Ga": -0.53, "P": -0.53, "Sn": 0.0}, "cells": [{"contact_face": "(100)", "contact_strains_percent": [0.3, -5.2], "area_angstrom2": 89.1, "formula": "Ga54P60Sn49", "electron_barrier_eV": 0.93, "hole_barrier_eV": 1.31, "interface_energy_J_per_m2": 0.58, "rough_electron_barriers_at_the_semiconductors_upper_and_lower_faces_from_the_field_in_its_middle_eV": [1.1, 0.75], "k_mesh": [4, 4, 1], "largest_force_eV_per_angstrom": 0.082, "relaxation_settled": true, "thickest_mixed_layer_angstrom": 0.0, "contact_atoms": 49, "contact_atoms_over_3.6_angstrom_from_the_semiconductors": 37, "structure_from_the_learned_potential": {"lattice_angstrom": [[3.854, 7.707, 0.0], [-7.707, 7.707, 0.0], [2.341, -6.103, 42.852]], "species": ["Sn", "Sn", "Sn", "Sn", "Sn", "Sn", "Sn", "Sn", "Sn", "Sn", "P", "P", "P", "P", "P", "P", "Ga", "Ga", "Ga", "Ga", "Ga", "Ga", "P", "P", "P", "P", "P", "P", "Ga", "Ga", "Ga", "Ga", "Ga", "Ga", "P", "P", "P", "P", "P", "P", "Ga", "Ga", "Ga", "Ga", "Ga", "Ga", "P", "P", "P", "P", "P", "P", "Ga", "Ga", "Ga", "Ga", "Ga", "Ga", "P", "P", "P", "P", "P", "P", "Ga", "Ga", "Ga", "Ga", "Ga", "Ga", "P", "P", "P", "P", "P", "P", "Ga", "Ga", "Ga", "Ga", "Ga", "Ga", "P", "P", "P", "P", "P", "P", "Ga", "Ga", "Ga", "Ga", "Ga", "Ga", "P", "P", "P", "P", "P", "P", "Ga", "Ga", "Ga", "Ga", "Ga", "Ga", "P", "P", "P", "P", "P", "P", "Ga", "Ga", "Ga", "Ga", "Ga", "Ga", "P", "P", "P", "P", "P", "P", "Sn", "Sn", "Sn", "Sn", "Sn", "Sn", "Sn", "Sn", "Sn", "Sn", "Sn", "Sn", "Sn", "Sn", "Sn", "Sn", "Sn", "Sn", "Sn", "Sn", "Sn", "Sn", "Sn", "Sn", "Sn", "Sn", "Sn", "Sn", "Sn", "Sn", "Sn", "Sn", "Sn", "Sn", "Sn", "Sn", "Sn", "Sn", "Sn"], "cartesian_positions_angstrom": [[-0.32, 10.005, -16.593], [-4.127, 5.252, -16.53], [0.264, 5.363, -16.373], [0.314, 2.486, -16.372], [1.871, 9.628, -14.718], [-1.981, 5.733, -14.649], [-2.365, 9.665, -14.566], [-2.358, 13.489, -14.587], [2.417, 5.76, -14.546], [-5.29, 9.668, -14.52], [-1.957, 7.684, -12.986], [1.958, 7.731, -12.989], [-1.937, 3.817, -12.971], [-5.778, 7.71, -12.95], [-1.982, 11.577, -12.903], [-5.715, 11.573, -12.875], [-0.0, 7.704, -11.623], [-0.009, 3.852, -11.59], [-0.0, 11.549, -11.587], [-3.852, 7.654, -11.558], [0.002, 0.06, -11.562], [-3.843, 11.571, -11.463], [-0.002, 5.788, -10.253], [-0.006, 9.617, -10.246], [-3.851, 9.597, -10.205], [0.005, 1.953, -10.202], [-3.853, 5.75, -10.208], [-3.849, 13.535, -10.2], [1.917, 9.636, -8.848], [1.921, 5.796, -8.847], [-1.918, 5.778, -8.846], [-1.922, 9.616, -8.841], [-5.772, 9.632, -8.827], [-5.779, 5.789, -8.826], [1.929, 3.863, -7.501], [-1.927, 11.553, -7.501], [1.92, 7.713, -7.495], [-1.927, 3.852, -7.5], [-1.92, 7.698, -7.492], [-5.778, 7.709, -7.48], [-0.003, 0.001, -6.12], [0.002, 3.854, -6.125], [0.002, 7.708, -6.117], [-3.854, 3.856, -6.124], [-3.848, 7.709, -6.118], [-3.852, 11.563, -6.124], [0.0, 1.927, -4.769], [0.0, 5.781, -4.769], [0.0, 9.634, -4.769], [-3.854, 5.781, -4.769], [-3.854, 9.634, -4.769], [-3.854, 13.488, -4.769], [-5.781, 5.781, -3.406], [-5.781, 9.634, -3.406], [1.927, 5.781, -3.406], [-1.927, 1.927, -3.406], [-1.927, 5.781, -3.406], [-1.927, 9.634, -3.406], [-5.781, 7.708, -2.044], [1.927, 3.854, -2.044], [1.927, 7.708, -2.044], [-1.927, 3.854, -2.044], [-1.927, 7.708, -2.044], [-1.927, 11.561, -2.044], [-3.854, 3.854, -0.681], [-3.854, 7.708, -0.681], [-3.854, 11.561, -0.681], [0.0, 0.0, -0.681], [0.0, 3.854, -0.681], [0.0, 7.708, -0.681], [-3.854, 5.781, 0.681], [-3.854, 9.634, 0.681], [-3.854, 13.488, 0.681], [0.0, 1.927, 0.681], [0.0, 5.781, 0.681], [0.0, 9.634, 0.681], [1.927, 9.634, 2.044], [-1.927, 5.781, 2.044], [-1.927, 9.634, 2.044], [-5.781, 5.781, 2.044], [-5.781, 9.634, 2.044], [1.927, 5.781, 2.044], [-1.927, 3.854, 3.406], [-1.927, 7.708, 3.406], [-1.927, 11.561, 3.406], [-5.781, 7.708, 3.406], [1.927, 3.854, 3.406], [1.927, 7.708, 3.406], [0.0, 0.0, 4.769], [0.0, 3.854, 4.769], [0.0, 7.708, 4.769], [-3.854, 3.854, 4.769], [-3.854, 7.708, 4.769], [-3.854, 11.561, 4.769], [0.005, 1.926, 6.144], [-0.002, 5.779, 6.138], [0.002, 9.632, 6.126], [-3.854, 5.783, 6.138], [-3.851, 9.626, 6.13], [-3.858, 13.493, 6.132], [-1.921, 9.624, 7.477], [1.92, 9.644, 7.485], [1.927, 5.779, 7.492], [-5.786, 5.797, 7.486], [-1.928, 5.778, 7.494], [-5.765, 9.621, 7.496], [-1.939, 11.558, 8.822], [-5.733, 11.552, 8.849], [1.904, 7.718, 8.854], [-1.937, 3.852, 8.865], [-1.914, 7.708, 8.867], [-5.782, 7.701, 8.89], [0.037, 3.828, 10.157], [-0.05, 11.58, 10.186], [3.81, 7.713, 10.217], [-3.824, 7.707, 10.23], [-3.808, 11.568, 10.241], [0.003, 7.697, 10.248], [0.086, 5.706, 11.548], [-0.056, 9.676, 11.587], [0.023, 1.938, 11.583], [-3.865, 5.772, 11.606], [-3.812, 13.515, 11.596], [-3.915, 9.628, 11.62], [-1.866, 5.244, 13.114], [-5.765, 6.492, 13.222], [-1.938, 2.27, 13.196], [-1.998, 9.693, 13.29], [2.017, 5.182, 13.238], [-5.821, 9.646, 13.439], [1.515, 7.56, 14.858], [-1.423, 7.39, 14.932], [-2.432, 12.003, 15.019], [0.565, 5.482, 17.43], [-0.161, 8.637, 17.808], [-0.691, 11.662, 17.324], [-5.584, 7.082, 17.45], [-6.25, 10.104, 17.328], [-2.546, 6.536, 17.526], [-3.219, 9.557, 17.661], [-4.114, 12.607, 17.442], [2.9, 8.025, 17.416], [-1.627, 3.332, 17.555], [2.894, 7.839, 20.517], [-1.696, 3.222, 20.524], [-2.487, 6.306, 20.69], [-3.275, 9.38, 20.568], [-3.99, 12.491, 20.519], [-0.186, 8.794, 20.739], [-0.952, 11.856, 20.343], [-5.587, 7.221, 20.393], [-6.339, 10.3, 20.361], [0.588, 5.678, 20.387], [-6.318, 10.236, 23.572], [0.615, 5.564, 23.326], [-0.212, 8.59, 23.662], [-0.912, 11.605, 23.581], [-5.546, 7.176, 23.548], [-1.689, 3.366, 23.479], [-2.506, 6.392, 23.665], [-3.283, 9.53, 23.464], [-3.922, 12.636, 23.47], [2.887, 8.012, 23.666]]}, "structure_relaxed_in_r2scan": {"lattice_angstrom": [[3.854, 7.707, 0.0], [-7.707, 7.707, 0.0], [2.258, -5.934, 42.985]], "species": ["Sn", "Sn", "Sn", "Sn", "Sn", "Sn", "Sn", "Sn", "Sn", "Sn", "P", "P", "P", "P", "P", "P", "Ga", "Ga", "Ga", "Ga", "Ga", "Ga", "P", "P", "P", "P", "P", "P", "Ga", "Ga", "Ga", "Ga", "Ga", "Ga", "P", "P", "P", "P", "P", "P", "Ga", "Ga", "Ga", "Ga", "Ga", "Ga", "P", "P", "P", "P", "P", "P", "Ga", "Ga", "Ga", "Ga", "Ga", "Ga", "P", "P", "P", "P", "P", "P", "Ga", "Ga", "Ga", "Ga", "Ga", "Ga", "P", "P", "P", "P", "P", "P", "Ga", "Ga", "Ga", "Ga", "Ga", "Ga", "P", "P", "P", "P", "P", "P", "Ga", "Ga", "Ga", "Ga", "Ga", "Ga", "P", "P", "P", "P", "P", "P", "Ga", "Ga", "Ga", "Ga", "Ga", "Ga", "P", "P", "P", "P", "P", "P", "Ga", "Ga", "Ga", "Ga", "Ga", "Ga", "P", "P", "P", "P", "P", "P", "Sn", "Sn", "Sn", "Sn", "Sn", "Sn", "Sn", "Sn", "Sn", "Sn", "Sn", "Sn", "Sn", "Sn", "Sn", "Sn", "Sn", "Sn", "Sn", "Sn", "Sn", "Sn", "Sn", "Sn", "Sn", "Sn", "Sn", "Sn", "Sn", "Sn", "Sn", "Sn", "Sn", "Sn", "Sn", "Sn", "Sn", "Sn", "Sn"], "cartesian_positions_angstrom": [[-0.329, 10.0, -16.749], [-4.117, 5.264, -16.521], [0.269, 5.423, -16.433], [0.321, 2.515, -16.321], [1.825, 9.629, -14.75], [-1.956, 5.75, -14.648], [-2.348, 9.664, -14.604], [-2.369, 13.508, -14.577], [2.395, 5.763, -14.543], [-5.289, 9.651, -14.498], [-1.959, 7.701, -12.984], [1.959, 7.744, -12.988], [-1.935, 3.813, -12.985], [-5.78, 7.708, -12.918], [-1.988, 11.572, -12.916], [-5.718, 11.57, -12.871], [-0.0, 7.709, -11.643], [-0.013, 3.853, -11.61], [-0.003, 11.545, -11.62], [-3.846, 7.649, -11.565], [-0.006, 0.069, -11.567], [-3.841, 11.571, -11.479], [0.001, 5.791, -10.257], [-0.008, 9.621, -10.25], [-3.852, 9.598, -10.202], [0.001, 1.961, -10.198], [-3.857, 5.741, -10.211], [-3.85, 13.537, -10.199], [1.911, 9.641, -8.861], [1.919, 5.798, -8.86], [-1.917, 5.775, -8.866], [-1.922, 9.617, -8.854], [-5.775, 9.633, -8.839], [-5.781, 5.786, -8.839], [1.928, 3.865, -7.498], [-1.928, 11.553, -7.498], [1.918, 7.717, -7.494], [-1.928, 3.856, -7.497], [-1.922, 7.696, -7.493], [-5.78, 7.71, -7.481], [-0.006, -0.0, -6.128], [0.001, 3.853, -6.131], [-0.002, 7.707, -6.125], [-3.856, 3.855, -6.13], [-3.85, 7.708, -6.126], [-3.854, 11.562, -6.13], [0.0, 1.927, -4.769], [0.0, 5.781, -4.769], [0.0, 9.634, -4.769], [-3.854, 5.781, -4.769], [-3.854, 9.634, -4.769], [-3.854, 13.488, -4.769], [-5.781, 5.781, -3.406], [-5.781, 9.634, -3.406], [1.927, 5.781, -3.406], [-1.927, 1.927, -3.406], [-1.927, 5.781, -3.406], [-1.927, 9.634, -3.406], [-5.781, 7.708, -2.044], [1.927, 3.854, -2.044], [1.927, 7.708, -2.044], [-1.927, 3.854, -2.044], [-1.927, 7.708, -2.044], [-1.927, 11.561, -2.044], [-3.854, 3.854, -0.681], [-3.854, 7.708, -0.681], [-3.854, 11.561, -0.681], [0.0, 0.0, -0.681], [0.0, 3.854, -0.681], [0.0, 7.708, -0.681], [-3.854, 5.781, 0.681], [-3.854, 9.634, 0.681], [-3.854, 13.488, 0.681], [0.0, 1.927, 0.681], [0.0, 5.781, 0.681], [0.0, 9.634, 0.681], [1.927, 9.634, 2.044], [-1.927, 5.781, 2.044], [-1.927, 9.634, 2.044], [-5.781, 5.781, 2.044], [-5.781, 9.634, 2.044], [1.927, 5.781, 2.044], [-1.927, 3.854, 3.406], [-1.927, 7.708, 3.406], [-1.927, 11.561, 3.406], [-5.781, 7.708, 3.406], [1.927, 3.854, 3.406], [1.927, 7.708, 3.406], [0.0, 0.0, 4.769], [0.0, 3.854, 4.769], [0.0, 7.708, 4.769], [-3.854, 3.854, 4.769], [-3.854, 7.708, 4.769], [-3.854, 11.561, 4.769], [0.008, 1.924, 6.135], [0.002, 5.776, 6.13], [0.004, 9.632, 6.12], [-3.853, 5.78, 6.133], [-3.847, 9.626, 6.123], [-3.855, 13.49, 6.124], [-1.918, 9.616, 7.48], [1.925, 9.634, 7.488], [1.931, 5.768, 7.493], [-5.787, 5.79, 7.49], [-1.923, 5.766, 7.497], [-5.762, 9.612, 7.497], [-1.936, 11.549, 8.817], [-5.73, 11.542, 8.842], [1.91, 7.705, 8.844], [-1.929, 3.84, 8.862], [-1.907, 7.698, 8.855], [-5.784, 7.693, 8.88], [0.044, 3.815, 10.171], [-0.045, 11.566, 10.19], [3.809, 7.694, 10.225], [-3.82, 7.688, 10.217], [-3.806, 11.552, 10.244], [0.009, 7.679, 10.246], [0.101, 5.704, 11.548], [-0.034, 9.656, 11.567], [0.038, 1.919, 11.577], [-3.852, 5.762, 11.586], [-3.809, 13.493, 11.588], [-3.915, 9.598, 11.592], [-1.86, 5.265, 13.112], [-5.756, 6.414, 13.23], [-1.922, 2.29, 13.178], [-1.983, 9.637, 13.241], [2.025, 5.175, 13.252], [-5.801, 9.564, 13.429], [1.575, 7.581, 14.818], [-1.358, 7.404, 14.962], [-2.551, 11.882, 14.969], [0.611, 5.524, 17.377], [-0.256, 8.688, 17.828], [-0.598, 11.656, 17.122], [-5.687, 7.135, 17.287], [-6.284, 10.169, 17.324], [-2.604, 6.589, 17.49], [-3.278, 9.592, 17.64], [-4.063, 12.595, 17.524], [2.773, 8.071, 17.436], [-1.579, 3.365, 17.5], [2.882, 7.906, 20.634], [-1.787, 3.316, 20.508], [-2.538, 6.393, 20.91], [-3.266, 9.496, 20.614], [-4.047, 12.589, 20.67], [-0.196, 8.747, 20.775], [-0.968, 11.846, 20.119], [-5.541, 7.195, 20.282], [-6.387, 10.268, 20.321], [0.57, 5.625, 20.418], [-6.374, 10.22, 23.508], [0.632, 5.567, 23.401], [-0.184, 8.62, 23.733], [-0.967, 11.593, 23.821], [-5.469, 7.13, 23.541], [-1.722, 3.46, 23.499], [-2.45, 6.471, 23.971], [-3.354, 9.566, 23.558], [-3.921, 12.697, 23.643], [2.902, 8.102, 23.789]]}}, {"contact_face": "(100)", "contact_strains_percent": [3.5, -4.4], "area_angstrom2": 74.3, "formula": "Ga40P45Sn40", "electron_barrier_eV": 0.87, "hole_barrier_eV": 1.36, "interface_energy_J_per_m2": 0.53, "rough_electron_barriers_at_the_semiconductors_upper_and_lower_faces_from_the_field_in_its_middle_eV": [1.14, 0.6], "k_mesh": [4, 4, 1], "largest_force_eV_per_angstrom": 0.09, "relaxation_settled": true, "thickest_mixed_layer_angstrom": 0.0, "contact_atoms": 40, "contact_atoms_over_3.6_angstrom_from_the_semiconductors": 30, "structure_from_the_learned_potential": {"lattice_angstrom": [[3.854, 7.707, 0.0], [-7.707, 3.854, 0.0], [3.752, 0.413, 40.444]], "species": ["Sn", "Sn", "Sn", "Sn", "Sn", "Sn", "Sn", "Sn", "Sn", "Sn", "Sn", "Sn", "Sn", "Sn", "Sn", "Sn", "Sn", "P", "P", "P", "P", "P", "Ga", "Ga", "Ga", "Ga", "Ga", "P", "P", "P", "P", "P", "Ga", "Ga", "Ga", "Ga", "Ga", "P", "P", "P", "P", "P", "Ga", "Ga", "Ga", "Ga", "Ga", "P", "P", "P", "P", "P", "Ga", "Ga", "Ga", "Ga", "Ga", "P", "P", "P", "P", "P", "Ga", "Ga", "Ga", "Ga", "Ga", "P", "P", "P", "P", "P", "Ga", "Ga", "Ga", "Ga", "Ga", "P", "P", "P", "P", "P", "Ga", "Ga", "Ga", "Ga", "Ga", "P", "P", "P", "P", "P", "Ga", "Ga", "Ga", "Ga", "Ga", "P", "P", "P", "P", "P", "Sn", "Sn", "Sn", "Sn", "Sn", "Sn", "Sn", "Sn", "Sn", "Sn", "Sn", "Sn", "Sn", "Sn", "Sn", "Sn", "Sn", "Sn", "Sn", "Sn", "Sn", "Sn", "Sn"], "cartesian_positions_angstrom": [[-0.996, 1.975, -17.258], [1.02, 5.672, -17.264], [-4.734, 3.892, -17.218], [-2.927, 7.624, -17.266], [-3.749, 10.614, -16.994], [-0.069, 8.609, -17.018], [-5.754, 6.7, -16.512], [-1.907, 4.807, -16.51], [2.968, 6.754, -14.259], [0.871, 8.658, -14.268], [-5.424, 7.842, -13.768], [-2.266, 3.707, -13.76], [0.009, 3.85, -12.015], [-7.212, 3.784, -11.873], [-0.494, 7.775, -11.874], [-3.395, 7.664, -11.769], [-4.31, 3.898, -11.774], [0.022, 1.931, -10.298], [-0.021, 5.771, -10.302], [-3.796, 9.63, -10.177], [-0.057, 9.64, -10.182], [-3.854, 5.78, -10.141], [1.915, 5.802, -8.894], [-1.916, 1.905, -8.893], [-5.811, 5.831, -8.822], [-1.896, 5.73, -8.824], [-1.925, 9.635, -8.749], [1.928, 7.706, -7.517], [1.911, 3.895, -7.498], [-1.911, 3.811, -7.498], [-5.785, 3.887, -7.476], [-1.921, 7.673, -7.476], [0.007, 7.707, -6.113], [-3.849, 3.857, -6.115], [-3.856, 7.706, -6.115], [-0.004, 0.003, -6.113], [0.001, 3.855, -6.107], [-3.854, 1.927, -4.769], [-3.854, 5.781, -4.769], [-3.854, 9.634, -4.769], [0.0, 1.927, -4.769], [0.0, 5.781, -4.769], [1.927, 5.781, -3.406], [-1.927, 1.927, -3.406], [-1.927, 5.781, -3.406], [-1.927, 9.634, -3.406], [-5.781, 5.781, -3.406], [1.927, 7.708, -2.044], [-1.927, 3.854, -2.044], [-1.927, 7.708, -2.044], [-5.781, 3.854, -2.044], [1.927, 3.854, -2.044], [-3.854, 7.708, -0.681], [0.0, 0.0, -0.681], [0.0, 3.854, -0.681], [0.0, 7.708, -0.681], [-3.854, 3.854, -0.681], [-3.854, 9.634, 0.681], [0.0, 1.927, 0.681], [0.0, 5.781, 0.681], [0.0, 9.634, 0.681], [-3.854, 5.781, 0.681], [-1.927, 5.781, 2.044], [-1.927, 9.634, 2.044], [-5.781, 5.781, 2.044], [1.927, 5.781, 2.044], [-1.927, 1.927, 2.044], [-1.927, 7.708, 3.406], [-5.781, 3.854, 3.406], [1.927, 3.854, 3.406], [1.927, 7.708, 3.406], [-1.927, 3.854, 3.406], [0.0, 3.854, 4.769], [0.0, 7.708, 4.769], [-3.854, 3.854, 4.769], [-3.854, 7.708, 4.769], [-3.854, 11.561, 4.769], [-0.004, 5.781, 6.134], [0.009, 9.635, 6.134], [-3.865, 5.779, 6.133], [-3.85, 9.632, 6.134], [-0.002, 1.926, 6.136], [-1.938, 5.784, 7.483], [-1.916, 9.633, 7.485], [1.928, 5.781, 7.485], [-5.788, 5.78, 7.497], [-1.922, 1.928, 7.5], [-1.925, 7.707, 8.84], [1.885, 3.856, 8.855], [1.968, 7.702, 8.857], [-5.765, 3.847, 8.867], [-1.944, 3.864, 8.867], [-3.876, 7.727, 10.162], [0.026, 7.684, 10.168], [-7.662, 3.859, 10.247], [-0.044, 3.858, 10.244], [-3.855, 3.857, 10.252], [-3.878, 5.842, 11.562], [0.025, 9.574, 11.554], [-3.905, 9.611, 11.599], [0.05, 5.799, 11.613], [-0.003, 1.934, 11.615], [-1.93, 9.193, 13.16], [-1.927, 6.168, 13.199], [-5.785, 6.351, 13.239], [-1.927, 1.365, 13.241], [1.938, 5.777, 13.447], [-5.319, 3.885, 14.717], [-2.441, 3.784, 14.855], [2.842, 7.068, 17.649], [-1.91, 2.266, 17.443], [-3.847, 8.065, 17.669], [-0.045, 6.105, 17.778], [0.965, 3.224, 17.646], [-5.864, 4.17, 17.518], [-2.946, 5.178, 17.683], [-0.948, 9.026, 17.713], [-5.364, 7.601, 20.443], [-0.559, 2.733, 20.349], [-2.455, 8.493, 20.49], [-3.421, 1.829, 20.414], [-7.285, 3.768, 20.446], [1.424, 6.562, 20.501], [-4.395, 4.643, 20.506], [-1.52, 5.676, 20.564]]}, "structure_relaxed_in_r2scan": {"lattice_angstrom": [[3.854, 7.707, 0.0], [-7.707, 3.854, 0.0], [3.627, 0.608, 40.515]], "species": ["Sn", "Sn", "Sn", "Sn", "Sn", "Sn", "Sn", "Sn", "Sn", "Sn", "Sn", "Sn", "Sn", "Sn", "Sn", "Sn", "Sn", "P", "P", "P", "P", "P", "Ga", "Ga", "Ga", "Ga", "Ga", "P", "P", "P", "P", "P", "Ga", "Ga", "Ga", "Ga", "Ga", "P", "P", "P", "P", "P", "Ga", "Ga", "Ga", "Ga", "Ga", "P", "P", "P", "P", "P", "Ga", "Ga", "Ga", "Ga", "Ga", "P", "P", "P", "P", "P", "Ga", "Ga", "Ga", "Ga", "Ga", "P", "P", "P", "P", "P", "Ga", "Ga", "Ga", "Ga", "Ga", "P", "P", "P", "P", "P", "Ga", "Ga", "Ga", "Ga", "Ga", "P", "P", "P", "P", "P", "Ga", "Ga", "Ga", "Ga", "Ga", "P", "P", "P", "P", "P", "Sn", "Sn", "Sn", "Sn", "Sn", "Sn", "Sn", "Sn", "Sn", "Sn", "Sn", "Sn", "Sn", "Sn", "Sn", "Sn", "Sn", "Sn", "Sn", "Sn", "Sn", "Sn", "Sn"], "cartesian_positions_angstrom": [[-0.979, 2.034, -17.335], [1.052, 5.642, -17.356], [-4.653, 3.922, -17.078], [-2.924, 7.619, -17.392], [-3.714, 10.654, -17.024], [-0.057, 8.669, -17.214], [-5.733, 6.665, -16.488], [-1.843, 4.87, -16.405], [2.939, 6.819, -14.292], [0.715, 8.628, -14.348], [-5.439, 7.901, -13.791], [-2.269, 3.622, -13.767], [0.004, 3.838, -11.993], [-7.263, 3.836, -11.871], [-0.466, 7.733, -11.867], [-3.392, 7.67, -11.795], [-4.33, 3.894, -11.8], [0.02, 1.945, -10.251], [-0.022, 5.754, -10.268], [-3.798, 9.637, -10.198], [-0.06, 9.637, -10.196], [-3.86, 5.78, -10.154], [1.924, 5.798, -8.91], [-1.93, 1.91, -8.904], [-5.803, 5.838, -8.828], [-1.906, 5.719, -8.839], [-1.929, 9.635, -8.78], [1.925, 7.706, -7.522], [1.923, 3.901, -7.491], [-1.924, 3.809, -7.491], [-5.787, 3.885, -7.48], [-1.922, 7.673, -7.485], [0.005, 7.704, -6.13], [-3.857, 3.854, -6.124], [-3.851, 7.707, -6.125], [-0.008, 0.003, -6.129], [-0.0, 3.854, -6.123], [-3.854, 1.927, -4.769], [-3.854, 5.781, -4.769], [-3.854, 9.634, -4.769], [0.0, 1.927, -4.769], [0.0, 5.781, -4.769], [1.927, 5.781, -3.406], [-1.927, 1.927, -3.406], [-1.927, 5.781, -3.406], [-1.927, 9.634, -3.406], [-5.781, 5.781, -3.406], [1.927, 7.708, -2.044], [-1.927, 3.854, -2.044], [-1.927, 7.708, -2.044], [-5.781, 3.854, -2.044], [1.927, 3.854, -2.044], [-3.854, 7.708, -0.681], [0.0, 0.0, -0.681], [0.0, 3.854, -0.681], [0.0, 7.708, -0.681], [-3.854, 3.854, -0.681], [-3.854, 9.634, 0.681], [0.0, 1.927, 0.681], [0.0, 5.781, 0.681], [0.0, 9.634, 0.681], [-3.854, 5.781, 0.681], [-1.927, 5.781, 2.044], [-1.927, 9.634, 2.044], [-5.781, 5.781, 2.044], [1.927, 5.781, 2.044], [-1.927, 1.927, 2.044], [-1.927, 7.708, 3.406], [-5.781, 3.854, 3.406], [1.927, 3.854, 3.406], [1.927, 7.708, 3.406], [-1.927, 3.854, 3.406], [0.0, 3.854, 4.769], [0.0, 7.708, 4.769], [-3.854, 3.854, 4.769], [-3.854, 7.708, 4.769], [-3.854, 11.561, 4.769], [-0.003, 5.784, 6.122], [0.008, 9.637, 6.123], [-3.863, 5.782, 6.124], [-3.849, 9.634, 6.123], [-0.0, 1.928, 6.122], [-1.935, 5.79, 7.481], [-1.916, 9.641, 7.483], [1.927, 5.787, 7.48], [-5.789, 5.788, 7.494], [-1.92, 1.931, 7.492], [-1.919, 7.716, 8.829], [1.882, 3.867, 8.838], [1.971, 7.709, 8.838], [-5.768, 3.856, 8.851], [-1.944, 3.868, 8.843], [-3.879, 7.742, 10.15], [0.036, 7.701, 10.165], [-7.665, 3.873, 10.242], [-0.051, 3.863, 10.235], [-3.853, 3.866, 10.234], [-3.88, 5.852, 11.52], [0.044, 9.601, 11.532], [-3.918, 9.627, 11.569], [0.057, 5.809, 11.577], [-0.01, 1.947, 11.6], [-1.927, 9.229, 13.113], [-1.928, 6.201, 13.14], [-5.778, 6.329, 13.206], [-1.927, 1.449, 13.263], [1.925, 5.759, 13.412], [-5.26, 3.892, 14.69], [-2.358, 3.882, 14.9], [2.87, 7.001, 17.91], [-1.894, 2.17, 17.482], [-3.805, 8.0, 17.902], [-0.088, 6.037, 18.08], [0.962, 3.132, 17.681], [-5.86, 4.079, 17.46], [-2.934, 5.052, 17.706], [-0.919, 8.981, 17.816], [-5.389, 7.552, 20.439], [-0.616, 2.706, 20.291], [-2.396, 8.402, 20.626], [-3.461, 1.86, 20.439], [-7.273, 3.809, 20.517], [1.433, 6.45, 20.699], [-4.402, 4.606, 20.54], [-1.553, 5.588, 20.74]]}}, {"contact_face": "(110)", "contact_strains_percent": [4.0, -4.2], "area_angstrom2": 118.8, "formula": "Ga72P80Sn70", "electron_barrier_eV": 1.06, "hole_barrier_eV": 1.18, "interface_energy_J_per_m2": 0.51, "k_mesh": [4, 2, 1], "largest_force_eV_per_angstrom": 0.065, "relaxation_settled": true, "thickest_mixed_layer_angstrom": 0.0, "contact_atoms": 70, "contact_atoms_over_3.6_angstrom_from_the_semiconductors": 54, "structure_from_the_learned_potential": {"lattice_angstrom": [[3.854, 7.707, 0.0], [-11.561, 7.707, 0.0], [-1.449, 3.089, 43.201]], "species": ["Sn", "Sn", "Sn", "Sn", "Sn", "Sn", "Sn", "Sn", "Sn", "Sn", "Sn", "Sn", "Sn", "Sn", "Sn", "Sn", "Sn", "P", "P", "P", "P", "P", "P", "P", "P", "Ga", "Ga", "Ga", "Ga", "Ga", "Ga", "Ga", "Ga", "P", "P", "P", "P", "P", "P", "P", "P", "Ga", "Ga", "Ga", "Ga", "Ga", "Ga", "Ga", "Ga", "P", "P", "P", "P", "P", "P", "P", "P", "Ga", "Ga", "Ga", "Ga", "Ga", "Ga", "Ga", "Ga", "P", "P", "P", "P", "P", "P", "P", "P", "Ga", "Ga", "Ga", "Ga", "Ga", "Ga", "Ga", "Ga", "P", "P", "P", "P", "P", "P", "P", "P", "Ga", "Ga", "Ga", "Ga", "Ga", "Ga", "Ga", "Ga", "P", "P", "P", "P", "P", "P", "P", "P", "Ga", "Ga", "Ga", "Ga", "Ga", "Ga", "Ga", "Ga", "P", "P", "P", "P", "P", "P", "P", "P", "Ga", "Ga", "Ga", "Ga", "Ga", "Ga", "Ga", "Ga", "P", "P", "P", "P", "P", "P", "P", "P", "Ga", "Ga", "Ga", "Ga", "Ga", "Ga", "Ga", "Ga", "P", "P", "P", "P", "P", "P", "P", "P", "Ga", "Ga", "Ga", "Ga", "Ga", "Ga", "Ga", "Ga", "P", "P", "P", "P", "P", "P", "P", "P", "Sn", "Sn", "Sn", "Sn", "Sn", "Sn", "Sn", "Sn", "Sn", "Sn", "Sn", "Sn", "Sn", "Sn", "Sn", "Sn", "Sn", "Sn", "Sn", "Sn", "Sn", "Sn", "Sn", "Sn", "Sn", "Sn", "Sn", "Sn", "Sn", "Sn", "Sn", "Sn", "Sn", "Sn", "Sn", "Sn", "Sn", "Sn", "Sn", "Sn", "Sn", "Sn", "Sn", "Sn", "Sn", "Sn", "Sn", "Sn", "Sn", "Sn", "Sn", "Sn", "Sn"], "cartesian_positions_angstrom": [[-2.848, 11.813, -17.214], [-5.44, 10.312, -17.407], [-0.081, 3.815, -17.178], [2.495, 5.427, -17.152], [1.25, 9.645, -17.159], [-1.312, 8.086, -17.09], [-6.498, 14.611, -17.162], [-8.023, 8.894, -16.7], [-3.896, 6.459, -16.528], [-1.615, 5.744, -14.636], [-6.162, 5.815, -14.62], [-10.022, 9.643, -14.615], [-5.278, 13.558, -14.648], [-2.368, 9.588, -14.656], [-1.396, 1.875, -14.514], [1.338, 5.813, -14.53], [-5.282, 9.611, -14.538], [-5.783, 3.843, -12.998], [1.886, 3.869, -12.954], [-5.743, 11.601, -12.992], [-1.895, 3.824, -12.932], [-5.792, 7.712, -12.911], [1.919, 7.689, -12.892], [-9.629, 7.713, -12.943], [-1.936, 7.686, -12.943], [-7.695, 11.577, -11.63], [-3.863, 3.836, -11.611], [-3.833, 11.574, -11.58], [-7.688, 15.346, -11.557], [-0.032, 7.752, -11.554], [-7.722, 7.773, -11.558], [-3.845, 7.66, -11.564], [0.002, 3.845, -11.527], [-3.853, 9.629, -10.24], [-7.699, 5.803, -10.236], [-0.001, 5.794, -10.215], [0.002, 1.893, -10.22], [-7.708, 9.681, -10.216], [-3.853, 5.745, -10.216], [-0.009, 9.655, -10.2], [-7.701, 13.451, -10.202], [-5.761, 13.483, -8.847], [-5.769, 9.647, -8.854], [-9.637, 9.641, -8.844], [-1.925, 5.776, -8.843], [-1.943, 9.641, -8.844], [-1.922, 1.924, -8.844], [1.922, 5.776, -8.84], [-5.783, 5.779, -8.85], [-5.778, 7.712, -7.504], [-9.628, 7.706, -7.499], [-1.931, 7.707, -7.497], [-1.923, 3.85, -7.491], [1.929, 7.704, -7.492], [1.921, 3.852, -7.487], [-5.772, 11.562, -7.49], [-1.933, 11.564, -7.49], [-7.705, 11.562, -6.126], [3.859, 7.709, -6.127], [-3.855, 7.709, -6.127], [-3.852, 11.563, -6.119], [-7.702, 7.708, -6.128], [-0.002, 3.855, -6.12], [-0.002, 7.708, -6.127], [-3.854, 3.854, -6.127], [-7.708, 13.488, -4.769], [0.0, 1.927, -4.769], [-3.854, 9.634, -4.769], [-7.708, 5.781, -4.769], [-7.708, 9.634, -4.769], [0.0, 5.781, -4.769], [0.0, 9.634, -4.769], [-3.854, 5.781, -4.769], [-5.781, 9.634, -3.406], [-5.781, 13.488, -3.406], [-1.927, 5.781, -3.406], [-1.927, 9.634, -3.406], [-5.781, 5.781, -3.406], [-9.634, 9.634, -3.406], [1.927, 5.781, -3.406], [-1.927, 1.927, -3.406], [-5.781, 11.561, -2.044], [-9.634, 7.708, -2.044], [-1.927, 7.708, -2.044], [-1.927, 11.561, -2.044], [-5.781, 7.708, -2.044], [1.927, 3.854, -2.044], [1.927, 7.708, -2.044], [-1.927, 3.854, -2.044], [-3.854, 7.708, -0.681], [-3.854, 11.561, -0.681], [0.0, 3.854, -0.681], [0.0, 7.708, -0.681], [-3.854, 3.854, -0.681], [-7.708, 7.708, -0.681], [-7.708, 11.561, -0.681], [3.854, 7.708, -0.681], [-3.854, 9.634, 0.681], [-7.708, 5.781, 0.681], [0.0, 5.781, 0.681], [0.0, 9.634, 0.681], [-3.854, 5.781, 0.681], [-7.708, 9.634, 0.681], [-7.708, 13.488, 0.681], [0.0, 1.927, 0.681], [-1.927, 5.781, 2.044], [-1.927, 9.634, 2.044], [-9.634, 9.634, 2.044], [1.927, 5.781, 2.044], [-1.927, 1.927, 2.044], [-5.781, 5.781, 2.044], [-5.781, 9.634, 2.044], [-5.781, 13.488, 2.044], [-1.927, 7.708, 3.406], [-1.927, 11.561, 3.406], [1.927, 3.854, 3.406], [1.927, 7.708, 3.406], [-1.927, 3.854, 3.406], [-5.781, 7.708, 3.406], [-5.781, 11.561, 3.406], [-9.634, 7.708, 3.406], [0.0, 3.854, 4.769], [0.0, 7.708, 4.769], [-7.708, 7.708, 4.769], [-7.708, 11.561, 4.769], [3.854, 7.708, 4.769], [-3.854, 3.854, 4.769], [-3.854, 7.708, 4.769], [-3.854, 11.561, 4.769], [0.007, 5.779, 6.137], [-0.002, 9.637, 6.138], [-7.716, 9.635, 6.134], [-7.713, 13.487, 6.137], [0.009, 1.925, 6.137], [-3.849, 5.774, 6.135], [-3.861, 9.637, 6.135], [-7.705, 5.776, 6.134], [-5.782, 13.485, 7.48], [-1.936, 9.646, 7.484], [-5.793, 9.645, 7.483], [-1.92, 5.779, 7.482], [-1.918, 1.926, 7.481], [-5.776, 5.771, 7.484], [-9.63, 9.631, 7.502], [1.928, 5.778, 7.502], [-5.77, 7.709, 8.835], [-1.954, 7.711, 8.843], [-9.603, 7.691, 8.856], [1.908, 7.716, 8.859], [-5.819, 11.566, 8.864], [-1.882, 3.853, 8.859], [1.937, 3.847, 8.892], [-1.94, 11.561, 8.871], [-7.66, 7.682, 10.213], [3.865, 7.683, 10.166], [-0.047, 7.72, 10.195], [-3.902, 11.576, 10.207], [-3.816, 3.857, 10.168], [-3.868, 7.732, 10.217], [-7.719, 11.551, 10.286], [0.028, 3.872, 10.267], [-7.719, 5.767, 11.609], [-7.661, 9.569, 11.622], [0.009, 9.655, 11.551], [0.026, 5.833, 11.613], [-3.894, 5.773, 11.536], [0.058, 1.87, 11.573], [-7.755, 13.521, 11.602], [-3.873, 9.669, 11.593], [-9.603, 9.036, 13.223], [1.921, 6.2, 13.384], [-5.781, 5.406, 13.28], [-1.895, 10.164, 13.187], [-5.749, 9.535, 13.352], [-1.885, 1.427, 13.154], [-5.811, 13.819, 13.271], [-1.975, 5.87, 13.182], [-2.272, 8.002, 15.105], [-1.774, 3.651, 14.956], [-6.404, 11.627, 15.298], [-5.163, 7.478, 15.434], [-7.868, 15.929, 15.999], [-3.924, 13.338, 15.975], [-9.114, 10.239, 15.809], [0.68, 4.985, 16.004], [-0.351, 10.385, 16.168], [1.296, 8.556, 17.764], [-6.517, 13.883, 17.638], [-2.652, 11.348, 17.762], [-1.185, 6.871, 17.731], [-9.05, 12.45, 18.422], [-5.267, 9.828, 17.756], [-0.069, 2.746, 18.092], [-7.884, 8.158, 17.736], [-3.912, 5.473, 17.724], [-7.772, 10.322, 20.072], [-3.886, 7.862, 19.65], [-0.217, 5.305, 20.194], [-10.277, 8.556, 19.868], [-6.492, 6.105, 19.682], [-2.666, 3.446, 19.596], [-5.31, 12.249, 19.871], [-1.442, 9.692, 20.032], [2.414, 7.171, 20.216], [-0.106, 7.79, 22.023], [-7.677, 12.796, 21.964], [-4.019, 10.274, 21.86], [-2.771, 6.098, 21.921], [1.258, 3.422, 22.088], [-6.393, 8.37, 21.94], [-1.53, 2.05, 22.112], [-9.179, 7.127, 22.297], [-5.319, 4.481, 21.97], [-9.122, 9.519, 24.413], [-5.39, 7.317, 24.748], [-1.586, 4.443, 24.209], [-11.801, 7.749, 23.966], [-7.664, 4.995, 23.853], [-4.107, 2.574, 24.109], [-6.46, 11.017, 24.106], [-2.741, 8.481, 23.865], [1.082, 5.948, 24.229]]}, "structure_relaxed_in_r2scan": {"lattice_angstrom": [[3.854, 7.707, 0.0], [-11.561, 7.707, 0.0], [-1.575, 3.015, 43.295]], "species": ["Sn", "Sn", "Sn", "Sn", "Sn", "Sn", "Sn", "Sn", "Sn", "Sn", "Sn", "Sn", "Sn", "Sn", "Sn", "Sn", "Sn", "P", "P", "P", "P", "P", "P", "P", "P", "Ga", "Ga", "Ga", "Ga", "Ga", "Ga", "Ga", "Ga", "P", "P", "P", "P", "P", "P", "P", "P", "Ga", "Ga", "Ga", "Ga", "Ga", "Ga", "Ga", "Ga", "P", "P", "P", "P", "P", "P", "P", "P", "Ga", "Ga", "Ga", "Ga", "Ga", "Ga", "Ga", "Ga", "P", "P", "P", "P", "P", "P", "P", "P", "Ga", "Ga", "Ga", "Ga", "Ga", "Ga", "Ga", "Ga", "P", "P", "P", "P", "P", "P", "P", "P", "Ga", "Ga", "Ga", "Ga", "Ga", "Ga", "Ga", "Ga", "P", "P", "P", "P", "P", "P", "P", "P", "Ga", "Ga", "Ga", "Ga", "Ga", "Ga", "Ga", "Ga", "P", "P", "P", "P", "P", "P", "P", "P", "Ga", "Ga", "Ga", "Ga", "Ga", "Ga", "Ga", "Ga", "P", "P", "P", "P", "P", "P", "P", "P", "Ga", "Ga", "Ga", "Ga", "Ga", "Ga", "Ga", "Ga", "P", "P", "P", "P", "P", "P", "P", "P", "Ga", "Ga", "Ga", "Ga", "Ga", "Ga", "Ga", "Ga", "P", "P", "P", "P", "P", "P", "P", "P", "Sn", "Sn", "Sn", "Sn", "Sn", "Sn", "Sn", "Sn", "Sn", "Sn", "Sn", "Sn", "Sn", "Sn", "Sn", "Sn", "Sn", "Sn", "Sn", "Sn", "Sn", "Sn", "Sn", "Sn", "Sn", "Sn", "Sn", "Sn", "Sn", "Sn", "Sn", "Sn", "Sn", "Sn", "Sn", "Sn", "Sn", "Sn", "Sn", "Sn", "Sn", "Sn", "Sn", "Sn", "Sn", "Sn", "Sn", "Sn", "Sn", "Sn", "Sn", "Sn", "Sn"], "cartesian_positions_angstrom": [[-2.739, 11.856, -17.254], [-5.39, 10.405, -17.506], [-0.069, 3.876, -17.135], [2.51, 5.454, -17.145], [1.215, 9.613, -17.225], [-1.324, 8.096, -17.089], [-6.45, 14.633, -17.195], [-7.888, 8.894, -16.527], [-3.856, 6.467, -16.499], [-1.576, 5.744, -14.656], [-6.19, 5.811, -14.636], [-10.03, 9.653, -14.628], [-5.308, 13.545, -14.635], [-2.366, 9.604, -14.668], [-1.424, 1.876, -14.541], [1.375, 5.84, -14.501], [-5.352, 9.602, -14.568], [-5.793, 3.844, -13.0], [1.878, 3.867, -12.947], [-5.768, 11.588, -12.99], [-1.911, 3.828, -12.952], [-5.781, 7.694, -12.907], [1.912, 7.718, -12.867], [-9.638, 7.72, -12.942], [-1.942, 7.692, -12.956], [-7.71, 11.57, -11.634], [-3.871, 3.839, -11.627], [-3.846, 11.561, -11.598], [-7.689, 15.357, -11.56], [-0.051, 7.761, -11.561], [-7.719, 7.768, -11.577], [-3.841, 7.65, -11.572], [-0.017, 3.849, -11.546], [-3.856, 9.621, -10.24], [-7.708, 5.798, -10.244], [-0.014, 5.799, -10.219], [-0.0, 1.902, -10.216], [-7.714, 9.674, -10.218], [-3.856, 5.74, -10.214], [-0.016, 9.664, -10.201], [-7.707, 13.453, -10.206], [-5.767, 13.48, -8.859], [-5.775, 9.642, -8.867], [-9.64, 9.64, -8.851], [-1.931, 5.773, -8.849], [-1.948, 9.642, -8.851], [-1.928, 1.925, -8.855], [1.914, 5.776, -8.856], [-5.791, 5.776, -8.864], [-5.783, 7.709, -7.506], [-9.632, 7.704, -7.499], [-1.934, 7.708, -7.495], [-1.926, 3.849, -7.488], [1.924, 7.705, -7.494], [1.92, 3.855, -7.488], [-5.776, 11.559, -7.492], [-1.937, 11.565, -7.488], [-7.708, 11.562, -6.133], [3.855, 7.707, -6.134], [-3.86, 7.708, -6.134], [-3.856, 11.561, -6.125], [-7.706, 7.707, -6.135], [-0.003, 3.853, -6.126], [-0.005, 7.707, -6.133], [-3.857, 3.853, -6.132], [-7.708, 13.488, -4.769], [0.0, 1.927, -4.769], [-3.854, 9.634, -4.769], [-7.708, 5.781, -4.769], [-7.708, 9.634, -4.769], [0.0, 5.781, -4.769], [0.0, 9.634, -4.769], [-3.854, 5.781, -4.769], [-5.781, 9.634, -3.406], [-5.781, 13.488, -3.406], [-1.927, 5.781, -3.406], [-1.927, 9.634, -3.406], [-5.781, 5.781, -3.406], [-9.634, 9.634, -3.406], [1.927, 5.781, -3.406], [-1.927, 1.927, -3.406], [-5.781, 11.561, -2.044], [-9.634, 7.708, -2.044], [-1.927, 7.708, -2.044], [-1.927, 11.561, -2.044], [-5.781, 7.708, -2.044], [1.927, 3.854, -2.044], [1.927, 7.708, -2.044], [-1.927, 3.854, -2.044], [-3.854, 7.708, -0.681], [-3.854, 11.561, -0.681], [0.0, 3.854, -0.681], [0.0, 7.708, -0.681], [-3.854, 3.854, -0.681], [-7.708, 7.708, -0.681], [-7.708, 11.561, -0.681], [3.854, 7.708, -0.681], [-3.854, 9.634, 0.681], [-7.708, 5.781, 0.681], [0.0, 5.781, 0.681], [0.0, 9.634, 0.681], [-3.854, 5.781, 0.681], [-7.708, 9.634, 0.681], [-7.708, 13.488, 0.681], [0.0, 1.927, 0.681], [-1.927, 5.781, 2.044], [-1.927, 9.634, 2.044], [-9.634, 9.634, 2.044], [1.927, 5.781, 2.044], [-1.927, 1.927, 2.044], [-5.781, 5.781, 2.044], [-5.781, 9.634, 2.044], [-5.781, 13.488, 2.044], [-1.927, 7.708, 3.406], [-1.927, 11.561, 3.406], [1.927, 3.854, 3.406], [1.927, 7.708, 3.406], [-1.927, 3.854, 3.406], [-5.781, 7.708, 3.406], [-5.781, 11.561, 3.406], [-9.634, 7.708, 3.406], [0.0, 3.854, 4.769], [0.0, 7.708, 4.769], [-7.708, 7.708, 4.769], [-7.708, 11.561, 4.769], [3.854, 7.708, 4.769], [-3.854, 3.854, 4.769], [-3.854, 7.708, 4.769], [-3.854, 11.561, 4.769], [0.007, 5.779, 6.128], [0.003, 9.639, 6.131], [-7.712, 9.637, 6.127], [-7.716, 13.489, 6.129], [0.011, 1.925, 6.13], [-3.848, 5.774, 6.126], [-3.857, 9.639, 6.127], [-7.708, 5.776, 6.126], [-5.787, 13.492, 7.478], [-1.93, 9.649, 7.486], [-5.788, 9.646, 7.482], [-1.92, 5.776, 7.481], [-1.915, 1.923, 7.482], [-5.776, 5.766, 7.48], [-9.628, 9.632, 7.504], [1.924, 5.775, 7.504], [-5.768, 7.706, 8.814], [-1.947, 7.71, 8.825], [-9.605, 7.695, 8.849], [1.908, 7.712, 8.847], [-5.82, 11.574, 8.846], [-1.876, 3.851, 8.846], [1.932, 3.847, 8.885], [-1.929, 11.564, 8.867], [-7.653, 7.683, 10.203], [3.86, 7.684, 10.167], [-0.046, 7.717, 10.194], [-3.904, 11.581, 10.192], [-3.8, 3.855, 10.174], [-3.866, 7.731, 10.194], [-7.717, 11.554, 10.272], [0.022, 3.867, 10.272], [-7.691, 5.769, 11.586], [-7.653, 9.577, 11.59], [-0.004, 9.649, 11.539], [0.039, 5.83, 11.601], [-3.858, 5.785, 11.514], [0.025, 1.871, 11.567], [-7.728, 13.516, 11.588], [-3.902, 9.667, 11.547], [-9.603, 9.037, 13.155], [1.944, 6.161, 13.352], [-5.736, 5.404, 13.235], [-1.949, 10.156, 13.131], [-5.752, 9.519, 13.343], [-1.919, 1.414, 13.168], [-5.775, 13.812, 13.263], [-1.95, 5.912, 13.193], [-2.251, 8.074, 15.124], [-1.741, 3.669, 14.946], [-6.421, 11.588, 15.318], [-5.158, 7.429, 15.414], [-7.848, 16.014, 16.068], [-3.928, 13.404, 16.016], [-9.131, 10.2, 15.739], [0.745, 4.927, 16.001], [-0.299, 10.341, 16.125], [1.289, 8.58, 17.797], [-6.536, 13.833, 17.578], [-2.562, 11.348, 17.698], [-1.11, 6.771, 17.756], [-9.119, 12.521, 18.489], [-5.211, 9.816, 17.708], [-0.024, 2.768, 18.265], [-7.821, 8.238, 17.74], [-3.9, 5.516, 17.743], [-8.008, 10.31, 20.244], [-3.895, 7.87, 19.658], [-0.244, 5.309, 20.32], [-10.227, 8.321, 19.73], [-6.6, 6.06, 19.726], [-2.679, 3.445, 19.57], [-5.399, 12.071, 19.762], [-1.458, 9.667, 20.102], [2.379, 7.199, 20.361], [-0.151, 7.77, 22.092], [-7.536, 12.834, 21.949], [-4.103, 10.274, 21.909], [-2.813, 6.121, 22.03], [1.332, 3.591, 22.267], [-6.37, 8.287, 21.931], [-1.55, 2.124, 22.19], [-9.207, 7.273, 22.471], [-5.379, 4.489, 22.018], [-9.115, 9.565, 24.588], [-5.414, 7.312, 24.807], [-1.595, 4.509, 24.365], [-11.839, 7.797, 23.96], [-7.698, 4.966, 23.885], [-4.034, 2.522, 24.058], [-6.476, 11.027, 24.136], [-2.774, 8.548, 23.995], [1.176, 5.892, 24.412]]}}], "notes_on_the_results": {"notes": ["in cells 1, 2 and 3 the two interfaces together are rich in the semiconductor's anions, as the search could choose among a face's endings and add atoms; a real contact with fewer to draw on could have another barrier", "the search could add or remove atoms at the chemical potentials given, as if from a reservoir, and the interface energy includes what that gained; had the two crystals been their only source, with pure elements left over, the same cells would give 0.82 J/m², or less if those elements reacted in turn"]}, "run_times": ["structure search with the learned potential PET-MAD, 3 runs (125 to 222 atoms): 529 to 1,083 s each on 16 vCPUs (AMD EPYC).", "r²SCAN relaxation in our DFT code, 2 runs (125 to 163 atoms): 228 to 365 s each on 16 vCPUs (AMD EPYC).", "r²SCAN single point in our DFT code (163 atoms): 659 s on 60 vCPUs (Intel Xeon).", "r²SCAN single point in our DFT code (125 atoms): 147 s on 16 vCPUs (AMD EPYC).", "r²SCAN relaxation in our DFT code (222 atoms): 176 s on 60 vCPUs (AMD EPYC).", "r²SCAN single point in our DFT code (222 atoms): 133 s on 60 vCPUs (AMD EPYC)."]}